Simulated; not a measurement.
{"material": "ZrO2 with Ti on 12.5% of the cation sites, stress-free", "series": ["Fluorite oxides with 4 Ti on cation sites, in a cell of 32 formula units, stress-free: the host changes", "ZrO2 with 4 X on cation sites, in a cell of 32 formula units, stress-free: the element X changes", "ZrO2 with n Ti on cation sites, in a cell of 32 formula units, stress-free: the number n changes"], "method": "Plane-wave PAW DFT in our DFT code, with static nuclei, in a neutral periodic cell of 32 formula units, Zr28Ti4O64. Structures were searched with the learned potential PET-MAD, which also proposed the steps, and relaxed on r²SCAN+rVV10's forces at the k-point (¼, ¼, ¼). Values in r²SCAN, PBEsol and LDA are each relaxed again in that functional, on its own lattice, and HSE06's are single points on the r²SCAN+rVV10 structures. Energies, gaps and charges are taken on four k-points that include Γ, after a search for lower electronic states, which also tries spin in the main method, and in the others if the gap is narrow. A gap is between the last filled and the first empty level there, a defect's included. The smooth cutoff is centred at 570 eV, or 510 eV in HSE06. The cell's edges are free and its angles held. The polar phase's long axis is a, its polar and spacer layers alternate along b, and its polar axis is c. Space groups are those of the pure oxides. The starting state was tested for a plateau by relaxing its atoms further, towards 0.001 eV/Å, and then its cell if they moved, and any fall of over 0.5 meV per formula unit was kept. The reversed states and any minimum on a route weren't tested so. The cations are in one fixed quasi-random arrangement. Coordinations are Hoppe's effective ones, with their weighted bond lengths. The dopants' and vacancies' sites aren't searched again in the reversed state, so it can differ in energy. Uniform reversal is a climbing elastic band on which the rows of anions along c are held in step, as is the ions' net shift along a and b. The atoms are otherwise free. A barrier is its top over the starting state. That top wasn't tested for a second unstable direction, so a lower way may lie beside it. The polarisation is half the charge that a reversal moves along c, by Berry phases. Those phases, and the images' and the reversed state's energies, are at (¼, ¼, ¼). The steepest slope is the field along c at which the band's own path would run downhill throughout. Nothing is relaxed in a field, so it only estimates the intrinsic coercive field. Real films switch by nuclei and moving walls, at lower fields. The free path holds no atoms, and its barrier depends on the cell's size. It was searched with PET-MAD, on which its way between the saddles rests. The other methods have only the saddle that is highest in the main one.", "known_errors": ["The checks against measurements give mean differences, for r²SCAN+rVV10 unless another method is named. Our marks were set beforehand. A value's is in brackets, and changes between compositions or stresses have to be within 50% of their size, with 80% going the right way.", "The polarisation by the tetragonal route, against spontaneous ones inferred from Y-doped HfO2 films: 12% off on 3 values (mark 20%). This met our marks.", "That polarisation, against √3 times the remanent one of (111) HfO2 films with Ce, Y or Zr: 2.1 times as large on 5 values (mark 20%); the changes are 46% off; 2 of 2 go the right way. This missed our marks. A remanent value counts only the part of a film that is polar and switches.", "The steepest slope of a uniform reversal's energy against its polarisation, on the route where it's least, against the coercive fields along c of (111) HfO2 films with Ce, Y or Zr: 7.7 times as large on 5 values (mark 50%). This missed our marks. Films switch by nuclei and moving walls.", "Barriers have no measured values. Other dopants weren't checked, nor the effects of vacancies or strain.", "VASP's r²SCAN+rVV10 differs by 4% on 22 barriers (of 74 meV per formula unit on average).", "In undoped crystals, on 24 barriers (of 106 meV per formula unit on average), the differences from the RPA are 5% for r²SCAN+rVV10, 7% for r²SCAN, 5% for PBEsol, 9% for LDA and 12% for HSE06.", "The free path is searched twice, the second time harder, and the lower sound one is kept. ", "Our DFT code warns that the Berry phases' mesh is coarse, but 2×2×4 k-points changed 15 polarisations by 0.3% at most.", "Another quasi-random arrangement of the dopants changed 48 uniform barriers by 11% on average, and 37 meV per formula unit at most."], "doubts": ["Some of these results are doubtful; see the notes after them."], "starting_state": {"r²SCAN+rVV10": {"a_b_c_A": [5.26, 5.017, 5.055], "volume_per_cation_site_A3": 33.35, "by_element": {"Ti": {"coordination": 5.8, "bond_A": 2.004, "bader_charge_e": 2.36}, "Zr": {"coordination": 6.7, "bond_A": 2.139, "bader_charge_e": 2.69}, "O": {"coordination": 3.3, "bond_A": 2.118, "bader_charge_e": -1.32}}, "mean_anion_shifts_from_fluorite_A": {"tetragonal_along_a": 0.373, "polar_along_c": 0.268, "antipolar_along_c": 0.273}}, "gap_eV": {"r²SCAN+rVV10": 3.34, "HSE06": 4.6}}, "uniform_reversal": {"by the tetragonal structure": {"motion": "The threefold oxygens go back through their fluorite sites, and the same layers end polar.", "barrier_meV_per_formula_unit": {"r²SCAN+rVV10": 37.5, "r²SCAN": 33.8, "PBEsol": 38.4, "LDA": 41.4, "HSE06": 34.3}, "polarisation_uC_per_cm2": {"r²SCAN+rVV10": 52.1, "r²SCAN": 46.9, "PBEsol": 53.8, "LDA": 57.6}, "steepest_slope_as_a_field_there_and_back_MV_per_cm": {"r²SCAN+rVV10": [9.3, 10.5], "r²SCAN": [9.7, 9.0], "PBEsol": [8.4, 11.2], "LDA": [9.0, 11.7]}, "reversed_state's_energy_meV_per_formula_unit": {"r²SCAN+rVV10": 3.7, "r²SCAN": 5.6, "PBEsol": 3.0, "LDA": 2.5}, "r²SCAN+rVV10": {"tetragonal_minimum": "yes", "anions'_mean_travel_against_the_cations_A": 0.55, "effective_charge_of_an_anion_over_that_travel_e": -1.97, "images": {"charge_switched_uC_per_cm2": [0.0, 8.6, 16.9, 23.8, 29.1, 41.7, 54.4, 62.8, 70.8, 78.3, 87.8, 95.9, 104.1], "energy_meV_per_formula_unit": [0.0, 4.3, 12.3, 17.8, 19.2, 13.3, 7.0, 16.0, 31.1, 37.7, 29.1, 12.0, 3.7], "largest_force_left_eV_per_A": 0.04}}, "top": {"r²SCAN+rVV10": {"a_b_c_A": [5.254, 5.053, 5.061], "volume_per_cation_site_A3": 33.59, "by_element": {"Ti": {"coordination": 4.7, "bond_A": 1.938, "bader_charge_e": 2.34}, "Zr": {"coordination": 6.3, "bond_A": 2.129, "bader_charge_e": 2.69}, "O": {"coordination": 3.0, "bond_A": 2.1, "bader_charge_e": -1.32}}, "mean_anion_shifts_from_fluorite_A": {"tetragonal_along_a": 0.346, "polar_along_c": -0.143, "antipolar_along_c": -0.116}}, "gap_eV": {"r²SCAN+rVV10": 3.42, "HSE06": 4.68}}}, "with the layers changing roles": {"motion": "The spacer layers turn polar as the polar ones turn into spacers. Halfway is the Pbcn structure, or the tetragonal one where the antipolar shift vanishes.", "barrier_meV_per_formula_unit": {"r²SCAN+rVV10": 58.1, "r²SCAN": 31.8, "PBEsol": 62.5, "HSE06": 15.8}, "HSE06_along_the_band": {"about": "The r²SCAN+rVV10 top is image 6, where the start is 0. HSE06 was run on each inner image whose r²SCAN+rVV10 energy over the start is positive and exceeds 80% of HSE06's at that top, and its highest counts as its top. Its own path wasn't relaxed.", "energy_by_image_meV_per_formula_unit": {"1": -1.4, "2": 7.3, "3": 15.8, "4": 14.1, "5": 5.6, "6": 1.2, "7": 1.4, "8": 10.3, "9": 12.8, "10": 5.0, "11": -4.8}}, "another_way": "In r²SCAN+rVV10 this band keeps an antipolar shift halfway, as the Pbcn structure does. A second band to the same state, begun by the tetragonal structure, has a barrier of 29.8 meV per formula unit. So this route's other values aren't for the lowest way to that state. It's also under the other routes' barriers to reversal.", "polarisation_uC_per_cm2": {"r²SCAN+rVV10": 49.8, "r²SCAN": 42.6, "PBEsol": 52.3, "LDA": 57.2}, "steepest_slope_as_a_field_there_and_back_MV_per_cm": {"r²SCAN+rVV10": [9.1, 10.8], "r²SCAN": [6.2, 7.9], "PBEsol": [9.5, 11.1]}, "reversed_state's_energy_meV_per_formula_unit": {"r²SCAN+rVV10": -0.7, "r²SCAN": -3.0, "PBEsol": -0.4, "LDA": 0.5}, "no_field": "In LDA the band takes another way, or is too irregular for one.", "antipolar_shift_near_halfway_A": {"r²SCAN+rVV10": 0.32, "r²SCAN": 0.34, "PBEsol": 0.32, "LDA": 0.02}, "r²SCAN+rVV10": {"anions'_mean_travel_against_the_cations_A": 0.527, "effective_charge_of_an_anion_over_that_travel_e": -1.97, "images": {"charge_switched_uC_per_cm2": [0.0, 10.3, 22.3, 33.6, 43.3, 51.0, 51.9, 52.0, 60.2, 68.2, 78.0, 89.0, 99.5], "energy_meV_per_formula_unit": [0.0, 7.0, 25.4, 46.1, 56.7, 58.1, 58.3, 58.3, 56.7, 47.2, 26.5, 6.0, -0.7], "largest_force_left_eV_per_A": 0.03}}, "top": {"r²SCAN+rVV10": {"a_b_c_A": [5.6, 4.967, 5.144], "volume_per_cation_site_A3": 35.77, "by_element": {"Ti": {"coordination": 5.5, "bond_A": 1.96, "bader_charge_e": 2.37}, "Zr": {"coordination": 5.7, "bond_A": 2.092, "bader_charge_e": 2.7}, "O": {"coordination": 2.8, "bond_A": 2.07, "bader_charge_e": -1.33}}, "mean_anion_shifts_from_fluorite_A": {"tetragonal_along_a": 0.538, "polar_along_c": -0.006, "antipolar_along_c": 0.339}}, "gap_eV": {"r²SCAN+rVV10": 3.75, "HSE06": 5.04}}}, "across the cation planes": {"motion": "The threefold oxygens go on through a plane of cations, by the Pbcm structure. That moves charge the opposite way to the other two routes.", "barrier_meV_per_formula_unit": {"r²SCAN+rVV10": 101.6, "r²SCAN": 116.3, "PBEsol": 104.0, "LDA": 99.5, "HSE06": 133.3}, "polarisation_uC_per_cm2": {"r²SCAN+rVV10": 70.5, "r²SCAN": 76.7, "PBEsol": 69.3, "LDA": 67.2}, "steepest_slope_as_a_field_there_and_back_MV_per_cm": {"r²SCAN+rVV10": [11.5, 11.5], "r²SCAN": [12.0, 11.9], "PBEsol": [12.3, 12.2], "LDA": [12.8, 12.7]}, "reversed_state's_energy_meV_per_formula_unit": {"r²SCAN+rVV10": 0.0, "r²SCAN": 0.2, "PBEsol": -0.1, "LDA": -0.1}, "r²SCAN+rVV10": {"anions'_mean_travel_against_the_cations_A": 0.725, "effective_charge_of_an_anion_over_that_travel_e": -2.02, "images": {"charge_switched_uC_per_cm2": [0.0, 9.7, 20.1, 33.6, 50.5, 70.8, 90.7, 107.7, 120.9, 131.3, 141.0], "energy_meV_per_formula_unit": [0.0, 6.3, 25.6, 57.2, 86.6, 101.7, 86.8, 57.2, 26.2, 6.6, 0.0], "largest_force_left_eV_per_A": 0.04}}, "top": {"r²SCAN+rVV10": {"a_b_c_A": [5.256, 4.949, 4.996], "volume_per_cation_site_A3": 32.5, "by_element": {"Ti": {"coordination": 5.5, "bond_A": 1.975, "bader_charge_e": 2.34}, "Zr": {"coordination": 6.3, "bond_A": 2.131, "bader_charge_e": 2.68}, "O": {"coordination": 3.0, "bond_A": 2.093, "bader_charge_e": -1.32}}, "mean_anion_shifts_from_fluorite_A": {"tetragonal_along_a": 0.364, "polar_along_c": 0.624, "antipolar_along_c": 0.624}}, "gap_eV": {"r²SCAN+rVV10": 3.44, "HSE06": 4.67}}}}, "easiest_uniform_route": {"r²SCAN+rVV10": "with the layers changing roles", "note": "r²SCAN+rVV10 counts the second band with the layers changing roles. The other methods have only the first bands."}, "lowest_free_path_found": {"search": "PET-MAD relaxed 14 paths, towards 3 reversed states. The one that was kept, by its r²SCAN+rVV10 top, began as the route with the layers changing roles, taken as a moving front. It has 2 high summits in PET-MAD, of which r²SCAN+rVV10 refined 1. No path began from the second, lower band with the layers changing roles, which might have led to a lower one.", "barrier_meV_per_formula_unit": {"r²SCAN+rVV10": 16.4, "r²SCAN": 11.7, "PBEsol": 19.1, "LDA": 24.8, "HSE06": 7.0}, "r²SCAN+rVV10": {"barrier_eV_per_cell": 0.52, "barrier_over_the_lowest_uniform_one": 0.55, "rows_of_oxygen_at_the_top": {"under a fifth of the way": 5, "on their way": 11, "over four fifths of the way": 0}}, "top": {"r²SCAN+rVV10": {"a_b_c_A": [5.284, 5.041, 5.071], "volume_per_cation_site_A3": 33.77, "by_element": {"Ti": {"coordination": 5.1, "bond_A": 1.937, "bader_charge_e": 2.35}, "Zr": {"coordination": 6.2, "bond_A": 2.128, "bader_charge_e": 2.69}, "O": {"coordination": 3.0, "bond_A": 2.098, "bader_charge_e": -1.32}}, "mean_anion_shifts_from_fluorite_A": {"tetragonal_along_a": 0.362, "polar_along_c": 0.105, "antipolar_along_c": 0.154}}, "gap_eV": {"r²SCAN+rVV10": 3.67, "HSE06": 4.95}}}, "changes": {"from": "ZrO2, stress-free", "the barrier to uniform reversal by the tetragonal structure, in meV per formula unit": {"r²SCAN+rVV10": -4.7, "r²SCAN": -7.0, "PBEsol": -3.1, "LDA": 2.4, "HSE06": -6.8, "methods_agree_on_the_sign": "no"}, "the barrier to uniform reversal with the layers changing roles, in meV per formula unit": {"r²SCAN+rVV10": -51.0, "r²SCAN": -47.4, "PBEsol": -45.5, "HSE06": -43.7, "methods_agree_on_the_sign": "yes among these, but there is no value in LDA", "note": "The other case's record lists a doubt on this."}, "the barrier to uniform reversal across the cation planes, in meV per formula unit": {"r²SCAN+rVV10": -27.5, "r²SCAN": -26.1, "PBEsol": -30.8, "LDA": -31.2, "HSE06": -30.5, "methods_agree_on_the_sign": "yes"}, "the barrier on the lowest free path found, in meV per formula unit": {"r²SCAN+rVV10": -25.8, "r²SCAN": -29.1, "PBEsol": -22.5, "LDA": -13.5, "HSE06": -33.9, "methods_agree_on_the_sign": "yes", "note": "The two paths lead to different reversed states, by different routes, which the methods can rank differently. The two paths differ in kind, as only one has its rows in step at its top."}, "the polarisation that reverses by the tetragonal structure, in μC/cm²": {"r²SCAN+rVV10": -1.6, "r²SCAN": -4.8, "PBEsol": -0.7, "LDA": 1.2, "methods_agree_on_the_sign": "no"}, "the polarisation that reverses across the cation planes, in μC/cm²": {"r²SCAN+rVV10": 4.0, "r²SCAN": 8.9, "PBEsol": 3.1, "LDA": 1.1, "methods_agree_on_the_sign": "yes"}}, "r²SCAN+rVV10_structure_at_the_top_by_the_tetragonal_structure": {"cell_A": [[10.508, 0.0, 0.0], [0.0, 10.107, 0.0], [0.0, 0.0, 10.122]], "fractional_positions": {"Ti": "0.9952 0.9997 0.0301; 0.2632 0.5040 0.2779; 0.4922 0.5048 0.5313; 0.5026 0.7406 0.7667", "Zr": "0.9930 0.0106 0.5249; 0.0060 0.2431 0.2678; 0.0086 0.2428 0.7822; 0.9907 0.4998 0.0291; 0.9914 0.5069 0.5255; 0.0032 0.7528 0.2741; 0.0107 0.7502 0.7818; 0.2658 0.0097 0.2760; 0.2539 0.0009 0.7760; 0.2498 0.2467 0.0323; 0.2441 0.2552 0.5292; 0.2503 0.5003 0.7789; 0.2455 0.7387 0.0282; 0.2367 0.7489 0.5196; 0.4958 0.9963 0.0205; 0.4882 0.0035 0.5344; 0.5093 0.2498 0.2823; 0.5036 0.2560 0.7738; 0.4960 0.5086 0.0206; 0.5051 0.7407 0.2811; 0.7553 0.9989 0.2789; 0.7584 0.0116 0.7810; 0.7328 0.2468 0.0263; 0.7412 0.2443 0.5256; 0.7590 0.5023 0.2754; 0.7609 0.5123 0.7732; 0.7410 0.7525 0.0288; 0.7424 0.7473 0.5322", "O": "0.1488 0.1128 0.1494; 0.1074 0.1290 0.4004; 0.1443 0.1207 0.6512; 0.0957 0.1003 0.9042; 0.0862 0.3520 0.1196; 0.1757 0.3808 0.3773; 0.0877 0.3639 0.6291; 0.1642 0.3481 0.8768; 0.1534 0.6099 0.1634; 0.0923 0.6349 0.4101; 0.1475 0.6202 0.6543; 0.1039 0.6122 0.9067; 0.0801 0.8571 0.1067; 0.1617 0.8668 0.3652; 0.0803 0.8612 0.6219; 0.1766 0.8422 0.8630; 0.4014 0.1331 0.1529; 0.3573 0.1383 0.4051; 0.3919 0.1369 0.6557; 0.3491 0.1175 0.9078; 0.3352 0.3921 0.1490; 0.4250 0.3956 0.3950; 0.3430 0.3931 0.6380; 0.4037 0.3757 0.8966; 0.3995 0.6376 0.1405; 0.3433 0.6322 0.3876; 0.4031 0.6400 0.6405; 0.3539 0.6246 0.8944; 0.3341 0.8925 0.1208; 0.4141 0.8884 0.3797; 0.3271 0.8986 0.6176; 0.4246 0.8749 0.8646; 0.6481 0.1149 0.1539; 0.6039 0.1108 0.4065; 0.6412 0.1212 0.6566; 0.5970 0.1311 0.9050; 0.5807 0.3583 0.1233; 0.6772 0.3439 0.3613; 0.5794 0.3651 0.6132; 0.6577 0.3746 0.8750; 0.6476 0.6115 0.1410; 0.5935 0.5988 0.3974; 0.6431 0.6123 0.6415; 0.5984 0.6332 0.8863; 0.5859 0.8584 0.1350; 0.6622 0.8511 0.3795; 0.5794 0.8544 0.6383; 0.6667 0.8836 0.8964; 0.9017 0.1220 0.1395; 0.8551 0.1358 0.3928; 0.8945 0.1410 0.6434; 0.8494 0.1520 0.8907; 0.8366 0.3853 0.1218; 0.9250 0.3969 0.3661; 0.8287 0.3993 0.6147; 0.9184 0.4033 0.8642; 0.8976 0.6281 0.1524; 0.8464 0.6344 0.4006; 0.8963 0.6391 0.6513; 0.8535 0.6446 0.8995; 0.8418 0.8824 0.1369; 0.9114 0.8915 0.3829; 0.8314 0.8958 0.6324; 0.9234 0.9044 0.8846"}}, "notes_on_the_results": {"doubts": ["In LDA the band with the layers changing roles settled on another way than in r²SCAN+rVV10, so its top (37.2 meV per formula unit) isn't counted as this route's barrier.", "In r²SCAN+rVV10 the band with the layers changing roles turns sharply at its highest image, which thus wasn't climbing when the band ended. So that barrier is only that image's height, and may be no saddle's.", "On the free path HSE06 has only a point at the r²SCAN+rVV10 top, and is much lower there. Its own top may lie elsewhere on that path and be higher."]}, "run_times": ["tighter r²SCAN+rVV10 relaxations of the phases in our DFT code, 12 runs (96 atoms): 37 to 81 s each on 8 vCPUs (AMD EPYC, Intel Xeon).", "one route's r²SCAN+rVV10 relaxations and elastic bands in our DFT code, with starts and steps from PET-MAD, 3 runs (96 atoms): 697 to 1,357 s each on 4 vCPUs (AMD EPYC).", "a search for paths with PET-MAD, and its r²SCAN+rVV10 saddles in our DFT code (96 atoms): 963 s on 8 vCPUs (AMD EPYC).", "a search for paths with PET-MAD, and its r²SCAN+rVV10 saddles in our DFT code (96 atoms): 1,037 s on 16 vCPUs (AMD EPYC).", "r²SCAN+rVV10 single points in our DFT code, with a search for lower electronic states and Bader charges (96 atoms): 1,026 s on 8 vCPUs (AMD EPYC).", "the phases, bands and saddle relaxed again in r²SCAN, in our DFT code, with steps from PET-MAD (96 atoms): 1,248 s on 8 vCPUs (AMD EPYC).", "tighter r²SCAN relaxations of the phases in our DFT code (96 atoms): 156 s on 8 vCPUs (AMD EPYC).", "r²SCAN single points in our DFT code, with a search for lower electronic states (96 atoms): 202 s on 16 vCPUs (AMD EPYC).", "the phases, bands and saddle relaxed again in PBEsol, in our DFT code, with steps from PET-MAD (96 atoms): 1,665 s on 4 vCPUs (AMD EPYC).", "tighter PBEsol relaxations of the phases in our DFT code (96 atoms): 157 s on 8 vCPUs (AMD EPYC).", "PBEsol single points in our DFT code, with a search for lower electronic states (96 atoms): 76 s on 16 vCPUs (AMD EPYC).", "the phases, bands and saddle relaxed again in LDA, in our DFT code, with steps from PET-MAD (96 atoms): 1,156 s on 8 vCPUs (AMD EPYC).", "tighter LDA relaxations of the phases in our DFT code (96 atoms): 108 s on 8 vCPUs (AMD EPYC).", "LDA single points in our DFT code, with a search for lower electronic states (96 atoms): 47 s on 16 vCPUs (AMD EPYC).", "HSE06 single points in our DFT code, with a search for lower electronic states (96 atoms): 58 s on one H200.", "r²SCAN+rVV10 single points in our DFT code, with a search for lower electronic states and Berry phases (96 atoms): 1,139 s on 8 vCPUs (AMD EPYC).", "r²SCAN single points in our DFT code, with a search for lower electronic states and Berry phases (96 atoms): 903 s on 16 vCPUs (AMD EPYC).", "PBEsol single points in our DFT code, with a search for lower electronic states and Berry phases (96 atoms): 232 s on 16 vCPUs (AMD EPYC).", "LDA single points in our DFT code, with a search for lower electronic states and Berry phases (96 atoms): 135 s on 16 vCPUs (AMD EPYC).", "r²SCAN+rVV10 single points in our DFT code, with a search for lower electronic states, 2 runs (96 atoms): 130 to 193 s each on 8 vCPUs (AMD EPYC).", "one route's r²SCAN+rVV10 relaxations and elastic bands in our DFT code, with starts and steps from PET-MAD (96 atoms): 631 s on 8 vCPUs (AMD EPYC).", "r²SCAN+rVV10 single points in our DFT code, with a search for lower electronic states (96 atoms): 181 s on 16 vCPUs (Intel Xeon).", "HSE06 single points in our DFT code, with a search for lower electronic states (96 atoms): 83 s on one H100."]}